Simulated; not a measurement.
{"formula": "KOH", "space_group": "P2_1/c", "property": "the formation energy and the cohesive energy", "method": {"name": "the RPA on formation and cohesion, starting from the crystal as relaxed in r²SCAN", "program": "VASP 6.6.1", "as_run": ["VASP calculated the energy by the RPA, with exact exchange, on r²SCAN's orbitals, for the structure that r²SCAN relaxed, and moved no atom."], "by_quantity": ["formation energy: RPA"], "in_general": "Exact exchange plus correlation in the random-phase approximation (RPA), on r²SCAN's orbitals, for the relaxed crystal, its elements and most free atoms, without vibrations. It takes metals and magnets. In our tests it missed 41 measured formation enthalpies by 0.05 eV per atom on average, and r²SCAN by 0.07. Twelve light insulators' cohesive energies were 0.1 to 0.4 eV per atom below the measurements in Goldzak et al. (2022). VASP gives the exchange and correlation energies. In a second check, our DFT code repeats them for the crystal and most elements, but no free atom. Our own scripts combine and extrapolate runs with several cutoffs, k-meshes, boxes and frozen cores.", "caveats": ["In our tests the RPA bound most nonmagnetic oxides and fluorides too weakly, usually by under 0.1 eV per atom, and at worst by about 0.2.", "The error is judged from the changes with the k-mesh and from tests against a second program. It leaves out the RPA's own error.", "The RPA's orbitals, r²SCAN's and not PBEsol's, were chosen here partly because they matched measured energies and volumes slightly better, in tests that may have included this crystal.", "When hot, KOH is cubic, with its OH ions oriented at random. This is an ordered monoclinic form."]}, "notes": ["VASP calculated the energy by the RPA, with exact exchange, on r²SCAN's orbitals, for the structure that r²SCAN relaxed, and moved no atom.", "The error is judged from the changes with the k-mesh and from tests against a second program. It leaves out the RPA's own error. Between two forms of one formula the elements cancel, which usually leaves an error of 0.01 to 0.025 eV per atom. The calculations went as far as 24 k-points for KOH."], "structure": {"cell": {"a": 5.609, "b": 3.967, "c": 7.843, "beta": 110.88}, "sites": [["K", "4e", 0.2201, 0.2486, 0.4308], ["O", "4e", 0.2889, 0.7309, 0.1997], ["H", "4e", 0.4318, 0.6129, 0.733]], "relaxed_in": "r²SCAN", "starting_structure": "a measured one, of the deuterated compound, from the Crystallography Open Database"}, "values": {"formation_energy_by_the_RPA_in_eV_per_atom": -1.45, "cohesive_energy_by_the_RPA_in_eV_per_atom": null}, "notes_on_the_results": {"notes": ["Formation energy by the RPA: −1.45 ± 0.03 eV per atom, from bcc K (space group Im-3m), O₂ molecules and H₂ molecules, whose energies were found beforehand. Solid K is as r²SCAN+rVV10 relaxed it.", "r²SCAN itself gives a formation energy of −1.441 eV per atom. In our tests the RPA bound most nonmagnetic oxides and fluorides too weakly, usually by under 0.1 eV per atom, and at worst by about 0.2.", "There is no cohesive energy by the RPA, since this set-up has no energy for a free atom of K. r²SCAN itself gives a cohesive energy of 3.45 eV per atom."], "on_the_method": {"uncertainty_of_the_calculation": {"formation energy": "0.03 eV per atom"}}}, "run_times": {"this_calculation": ["Choice of k-meshes: 3 s on 4 vCPUs (Intel Xeon).", "VASP, r²SCAN ground state, 4 runs (12 atoms): from 20 s (4 k-points) to 4.0 min (432 k-points) on 16 vCPUs (AMD EPYC), summing to 5.5 min.", "VASP, RPA@r²SCAN total energy with its ground state (12 atoms, 4 k-points, 540 eV cutoff, all bands, 360 eV response cutoff): 22 min on 32 vCPUs (AMD EPYC).", "VASP, RPA@r²SCAN total energy at reduced cutoffs with its ground state, 2 runs (12 atoms, 400 eV cutoff, bands to 220 eV, 150 eV response cutoff): 2.1 min (4 k-points) and 6.6 min (12 k-points) on 16 vCPUs.", "VASP, RPA@r²SCAN total energy at reduced cutoffs with its ground state (12 atoms, 24 k-points, 400 eV cutoff, bands to 220 eV, 150 eV response cutoff): 9.0 min on 32 vCPUs (Intel Xeon).", "Together these used 20 vCPU-hours."]}}